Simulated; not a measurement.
{"formula": "CsErZnSe3", "space_group": "Cmcm", "property": "relaxed structure and ground state", "method": {"name": "revPBE", "program": "our DFT code", "in_general": "The crystal is relaxed with density functional theory in our DFT code, a plane-wave PAW code, using revPBE, a GGA functional, with spin. DFT starts from a learned potential's guess (PET-MAD or PET-OMat) where that lies near the starting structure, and from the starting structure too where the guess goes far. A few collinear magnetic orders are tried wherever a moment survives, and the relaxation keeps the starting symmetry unless such an order lowers it. All this is at 0 K, for perfectly ordered crystals, without zero-point energy, spin–orbit coupling, a Hubbard U or long-range dispersion forces.", "caveats": ["Holding 4f in the core can leave false steps in formation energy against La and Lu, which keep it in the valence. We haven't measured them in revPBE. A frozen 4f shell overstates the lanthanides' contraction. In our r²SCAN tests against measured cells, insulators' volumes were typically 2% too large with Pr or Nd and 1 to 2% too small with Dy to Tm, against 0.5% too large with Y, La or Lu.", "Our PAW files hold the 4f electrons of Er in the core, as those of a trivalent ion, so its 4f moments and levels are left out unless a method treats that shell by name."]}, "notes": ["Er is calculated as trivalent, with its 4f electrons held in the core, so their moment and levels are left out. Its PAW file is pslibrary's, regenerated by Quantum ESPRESSO 7.5's atomic code with an added f projector that was set by agreement with VASP.", "Holding 4f in the core can leave false steps in formation energy against La and Lu, which keep it in the valence. We haven't measured them in revPBE. A frozen 4f shell overstates the lanthanides' contraction. In our r²SCAN tests against measured cells, insulators' volumes were typically 2% too large with Pr or Nd and 1 to 2% too small with Dy to Tm, against 0.5% too large with Y, La or Lu."], "values": {"volume_Å3_per_atom": 32.37, "density_g_per_cm3": 5.15, "formation_energy_eV_per_atom": -1.389, "band_gap_eV": 2.24, "least_direct_gap_eV": 2.24, "magnetic_order_without_4f_moments": "none"}, "structure": {"cell": {"a": 4.208, "b": 16.691, "c": 11.061}, "sites": [["Cs", "4c", 0, 0.2547, 0.25], ["Er", "4a", 0, 0, 0], ["Zn", "4c", 0, 0.5358, 0.25], ["Se", "4c", 0, 0.9453, 0.25], ["Se", "8f", 0, 0.3884, 0.5589]], "relaxed_in": "revPBE", "starting_structure": "a measured one from the Crystallography Open Database", "before_relaxation": {"space_group": "Cmcm", "cell": {"a": 4.117, "b": 15.816, "c": 10.857}, "sites": [["Cs", "4c", 0, 0.2589, 0.25], ["Er", "4a", 0, 0, 0], ["Zn", "4c", 0, 0.5405, 0.25], ["Se", "4c", 0, 0.9456, 0.25], ["Se", "8f", 0, 0.3819, 0.5566]]}}, "measured": ["Measured at 153 K: a = 4.117 Å, b = 15.816 Å and c = 10.857 Å (Mitchell et al., Inorganic Chemistry, 2002; COD 4317674). The relaxed volume is 9.9% larger. In the measured cell, the relaxed fractional coordinates put every atom within 0.11 Å of its measured place."], "notes_on_the_results": {"notes": ["Relaxed CsErZnSe₃: space group Cmcm, 12 atoms in the primitive cell, 32.37 Å³ per atom, 5.15 g/cm³", "Neighbours: Cs has 8 Se (2 at 3.81, 4 at 3.82 and 2 at 4.08 Å). Er has 6 Se (4 at 2.88 and 2 at 2.91 Å) [ErSe₆ octahedron, angles 86 to 94°]. Zn has 4 Se (2 at 2.46 and 2 at 2.59 Å) [ZnSe₄ tetrahedron, angles 107 to 118°]. Se1 has 2 Zn at 2.59 Å (109° apart), 2 Er at 2.91 Å and 2 Cs at 3.81 Å. Se2 has 1 Zn at 2.46 Å, 2 Er at 2.88 Å and 3 Cs (2 at 3.82 and 1 at 4.08 Å). The shortest Er–Zn distance is 3.53 Å.", "Formation energy: −1.389 eV per atom, from bcc Cs (space group Im-3m), hcp Er (space group P6_3/mmc), hcp Zn (space group P6_3/mmc) and trigonal Se (space group P3_121).", "Magnetism: no moments survive from a start with parallel spins. Er's 4f moment is left out, since its 4f electrons are held in the core.", "Band gap (revPBE): 2.24 eV, direct, at Γ."]}, "run_times": {"this_calculation": ["The learned potential PET-OMat, first guess at the structure, which DFT may not use (12 atoms): 10 s on 4 vCPUs (AMD EPYC).", "Our DFT code, revPBE single point, 2 runs (12 atoms): 16 s (120 k-points) and 42 s (48 k-points, spin-polarised) on 4 vCPUs (Intel Xeon).", "Our DFT code, revPBE relaxation (12 atoms, 48 k-points, 8 steps): 1.7 min on 4 vCPUs (Intel Xeon).", "Our DFT code, revPBE single point with band energies, 2 runs (12 atoms, 24 k-points): 9 s (bands at 4 k-points) and 22 s (bands at 49 k-points) on 4 vCPUs (Intel Xeon).", "Together these used 13 vCPU-minutes."]}}